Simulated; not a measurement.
{"formula": "Ti2Ru5GaB2", "space_group": "P4/mbm", "property": "Mössbauer parameters", "of": {"nucleus": "99Ru"}, "method": {"name": "r²SCAN", "program": "dft", "known_error": "In our tests its isomer shifts missed 11 measured ones by 0.06 mm/s on average, of a range of 1.9."}, "notes": ["The parameters are for atoms at rest. Velocities are for the γ ray of 89.4 keV. The coupling is eQVzz, for the excited level's tabulated quadrupole moment Q of +231 mb (Stone, IAEA, INDC(NDS)-0833, 2021). A site's number counts its element's sites in the structure's order.", "The isomer shift is against Ru metal, from the density at the nucleus by a straight line that is fitted to the measured shifts of 11 sites. Four of those are complex ions, which we calculated in salts of our own choice. We haven't compared this nucleus's calculated couplings with measured ones."], "structure": {"cell": {"a": 9.145, "c": 2.98}, "sites": [["Ti", "4g", 0.1746, 0.6746, 0], ["Ru", "2c", 0, 0.5, 0.5], ["Ru", "8j", 0.0731, 0.2131, 0.5], ["Ga", "2a", 0, 0, 0], ["B", "4g", 0.3742, 0.8742, 0]], "relaxed_in": "r²SCAN", "starting_structure": "a calculated one from the Alexandria database"}, "values": {"sites": {"Ru1": {"isomer_shift_mm_per_s": -0.08, "quadrupole_coupling_mm_per_s": -0.44, "Vzz_1e21_V_per_m2": -5.64, "asymmetry": 0.43, "Vzz_axis": "at right angles to c"}, "Ru2": {"isomer_shift_mm_per_s": -0.24, "quadrupole_coupling_mm_per_s": -0.16, "Vzz_1e21_V_per_m2": -2.1, "asymmetry": 0.07, "Vzz_axis": "at right angles to c"}}, "mean_isomer_shift_mm_per_s": -0.21}, "ground_state": {"method": "r²SCAN", "program": "dft", "energy_above_hull_meV_per_atom": 0, "magnetic_order": "none"}, "notes_on_the_results": {"notes": ["By Löwdin's projections, Ru1's d orbitals hold 7.27 electrons, and dxy + dx²−y² − (dxz + dyz)/2 − dz² is +0.17, with z along the axis of Vzz; Ru2's d orbitals hold 7.34 electrons, and dxy + dx²−y² − (dxz + dyz)/2 − dz² is +0.09, with z along the axis of Vzz. These counts move charge from anions to cations, so they compare only between sites with like neighbours, and to about 0.03 electron. A positive imbalance makes Vzz more positive, but uneven p orbitals, which aren't counted, often outweigh it."]}, "run_times": {"this_property": ["r²SCAN single point with electric field gradients, 2 runs (20 atoms): 13 s (352 k-points) and 19 s (750 k-points) on 16 vCPUs (AMD EPYC).", "r²SCAN single point (20 atoms, 352 k-points): 17 s on 16 vCPUs (AMD EPYC).", "Together these used 13 vCPU-minutes."]}}